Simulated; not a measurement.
{"formula": "Ba2MgPd4In3", "space_group": "P-4m2", "property": "plasma frequency and Fermi velocity", "method": {"name": "r²SCAN", "program": "The DFT code and BoltzTraP2 26.3.1", "known_error": "In our tests on 28 metals, its plasma frequencies missed the measured ones by 13% in the median and were mostly too high, most of all in the magnets Fe and FeSn, at 1.7 and 2.6 times the measured."}, "notes": ["BoltzTraP2 interpolated the bands from 93 irreducible k-points. The sums over the Fermi surface are at 300 K, without spin–orbit coupling. The plasma frequency is Drude's, unscreened. All electrons are taken to have one mean free path λ, which isn't calculated. Correlations that make electrons heavier are left out."], "structure": {"cell": {"a": 4.794, "c": 10.684}, "sites": [["Ba", "2g", 0, 0.5, 0.2621], ["Mg", "1a", 0, 0, 0], ["Pd", "1c", 0.5, 0.5, 0.5], ["Pd", "1d", 0, 0, 0.5], ["Pd", "2g", 0, 0.5, 0.875], ["In", "1b", 0.5, 0.5, 0], ["In", "2g", 0, 0.5, 0.6184]], "relaxed_in": "r²SCAN", "starting_structure": "a calculated one from the Alexandria database"}, "values": {"plasma_frequency_eV": 4.26, "rms_fermi_velocity_1e5_m_per_s": 5.53, "resistivity_times_mean_free_path_1e-16_ohm_m2": 16.1, "lowest_plasma_frequency_eV": 3.61, "highest_plasma_frequency_eV": 4.55, "resistivity_times_mean_free_path_along_best_axis_1e-16_ohm_m2": 13.9, "resistivity_times_mean_free_path_along_worst_axis_1e-16_ohm_m2": 23.8}, "ground_state": {"method": "r²SCAN", "program": "dft", "energy_above_hull_meV_per_atom": 42, "magnetic_order": "none"}, "notes_on_the_results": {"notes": ["The plasma frequency is 4.55 eV in the ab plane and 3.61 along c, with a root mean square of 4.26. On their own k-mesh, these sums have 0.56 states per eV and atom at the Fermi level.", "The resistivity times λ is 13.9 × 10⁻¹⁶ Ω m² in the ab plane and 23.8 along c, with a harmonic mean of 16.1."]}, "run_times": {"this_property": ["r²SCAN single point with band energies (10 atoms, 192 k-points, bands at 40 k-points): 40 s on 4 vCPUs (Intel Xeon).", "r²SCAN single point with band energies, 2 runs (10 atoms, 192 k-points): 15 s (bands at 93 k-points) and 33 s (bands at 320 k-points) on 16 vCPUs (AMD EPYC).", "BoltzTraP2, band interpolation and Boltzmann transport, 2 runs (10 atoms, 9 bands): 6 s (40 irreducible k-points) and 7 s (93 irreducible k-points) on 4 vCPUs (AMD EPYC).", "Together these used 16 vCPU-minutes."]}}